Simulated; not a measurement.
{"formula": "Sr2ZnPdO5", "space_group": "Cmc2_1", "property": "point defect", "of": {"defect": "Zn on Pd's site"}, "method": {"name": "HSE06 supercell at one k-point, with the atoms held where r²SCAN left them after a search in PBEsol, and corrected for its size", "program": "VASP 6.6.1, with our DFT code for the band gap and the permittivities, and pydefect 0.10.1 for the correction", "known_error": "This sort of defect wasn't checked systematically, but donors' levels deeper than 0.1 eV were 0.3 eV from measured ones on average, and anion vacancies' 0.5 eV; it binds localised holes less deeply than our study in r²SCAN, by up to 2 eV in the widest gaps."}, "notes": ["Charges from 0 to −2 were calculated, in a supercell of 90 atoms whose images lie 10.3 Å apart. There, at one mean-value k-point, away from Γ, VASP relaxed ten defect structures with PBEsol, and then, with r²SCAN, the best at each charge that the defect held. A relaxation stops, often at its first step in the second functional, once it is predicted to gain under 4 meV more in the first or 8 meV in the second, and that gain is counted. One that runs out of steps may have up to 50 meV left. The size correction (after Kumagai and Oba) uses a static permittivity of 12.5 to 17.6 by axis.", "This Zn has no valence electron left to give once the defect's charge is −2, so at 0 the further holes are on the host's atoms. Only the nearest neighbours are listed, so longer bonds may be left out.", "The remaining notes are on the crystal's structure and ground state.", "The gap of an oxide of Zn, Cd, In or tetravalent Sn in r²SCAN is often half the real one."], "caution": "Some of these results are doubtful; see the notes after them.", "structure": {"cell": {"a": 3.28, "b": 14.184, "c": 10.296}, "sites": [["Sr", "4a", 0, 0.0998, 0], ["Sr", "4a", 0, 0.1297, 0.3717], ["Zn", "4a", 0, 0.4496, 0.2193], ["Pd", "4a", 0, 0.2174, 0.6521], ["O", "4a", 0, 0.0723, 0.6232], ["O", "4a", 0, 0.2745, 0.0289], ["O", "4a", 0, 0.2989, 0.2735], ["O", "4a", 0, 0.358, 0.678], ["O", "4a", 0, 0.4989, 0.3881]], "relaxed_in": "r²SCAN", "starting_structure": "a calculated one from the Alexandria database"}, "values": {"host_band_gap_eV": 1.92, "stable_charges": [0, -1, -2], "further_charges_may_be_stable": true, "transition_levels": [{"charges": "0/-1", "above_valence_band_eV": 0.64, "below_conduction_band_eV": 1.28}, {"charges": "-1/-2", "above_valence_band_eV": 0.73, "below_conduction_band_eV": 1.19}]}, "ground_state": {"method": "r²SCAN", "program": "our DFT code", "energy_above_hull_meV_per_atom": 63, "magnetic_order": "none"}, "notes_on_the_results": {"notes": ["VASP then ran HSE06 on three of the defect's structures and on the perfect cell, with the atoms held. Those are the states that were stable in r²SCAN or might become so, and the hybrid hasn't tested any other charge. The valence-band top is the perfect cell's highest level, moved by r²SCAN's step from its k-point to the true top, and the gap of 1.9 eV is HSE06's by our DFT code.", "As the Fermi level rises through the gap, the defect's charge goes from 0 to −1, then −2. (0/−1) lies 0.64 eV above the valence-band top and 1.28 eV below the conduction-band bottom. (−1/−2) lies 0.73 eV above the valence-band top and 1.19 eV below the conduction-band bottom. No positive state was found to be stable in the gap.", "Counting from the valence-band top, the study from r²SCAN's energies, in the same gap, has (0/−1) unsettled at 0.44 eV; (−1/−2) at 0.77 eV. That study's energy at a charge of −1 isn't plain r²SCAN's, whose self-interaction tends to spread a carrier. The trapped hole's energy is taken from its orbital, as calculated in the same structure without that carrier.", "At a charge of −2, it has 6 O at 2.04 to 2.28 Å, where Pd had 6 O at 2.01 to 2.08 Å. At a charge of −1, with one unpaired electron and 32% of the atoms' spin on one O, it has 6 O at 1.93 to 2.30 Å, where Pd had 6 O at 2.01 to 2.08 Å. At a charge of 0, it has 4 O at 1.90 to 2.02 Å, where Pd had 6 O at 2.01 to 2.08 Å (of which 2 O are now 2.62 to 2.99 Å away), and lies 0.6 Å off the site, and one O atom has moved 1.3 Å off its site, and two O have formed a bond of 1.52 Å.", "At a charge of 0, HSE06 leaves a force of 1.1 eV/Å, net of any in the perfect cell, on an atom, so that state might gain up to some tenths of an eV by relaxing. With self-interaction taken out, the study in r²SCAN traps a hole 0.77 eV from the valence-band top, at a charge of −1. Methods can differ by half an eV or more on such a carrier, even on one structure.", "No run was made at a positive charge, since the search stops where PBEsol shows no level of the defect's own for more holes, so such a state isn't ruled out.", "The charge −1 is stable by only 0.04 eV, which is within this method's error, so it may not be stable at all."]}, "run_times": {"this_property": ["Our DFT code, r²SCAN single point (18 atoms, 81 k-points): 49 s on 4 vCPUs (Intel Xeon).", "Our DFT code, HSE06 single point with band energies (18 atoms, 80 k-points, bands at 4 k-points): 2.2 min on 16 vCPUs (AMD EPYC).", "Our DFT code, r²SCAN single point with band energies (18 atoms, 80 k-points, bands at 4 k-points): 23 s on 4 vCPUs (Intel Xeon).", "Our DFT code, r²SCAN DFPT Γ-point phonons, permittivity and Born charges with their ground state (18 atoms, 120 k-points, further k-points of its own for the field's response): 76 s on 16 vCPUs (AMD EPYC).", "pydefect, finite-size charge corrections, 19 runs: 2 to 7 s each on 4 vCPUs, summing to 69 s.", "Its runs, timed or not, include those on the perfect crystal, and the semilocal search for the defect's structures."]}}